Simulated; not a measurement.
{"formula": "Ba5GeSi2", "space_group": "I4/mcm", "property": "relaxed structure and formation energy", "method": {"name": "r²SCAN", "program": "dft", "known_error": "On alloys and other crystals with few anions or none in our tests, it missed measured formation enthalpies by 0.05 eV per atom and volumes by 1.5% on average. Its competing phases and elements may have used any of our builds. Put on one zero, their energies agreed within 0.13 meV per atom in nine of ten, but about one magnetic run in fifty ended in another state."}, "notes": ["A learned potential took the relaxation's first steps, and DFT finished it. No distortion of lower symmetry was looked for, except any that an order of spins or orbitals brings, so the crystal may be unstable against one.", "The hull is built from a list of measured and predicted phases of these elements, in the same method. Most of those were relaxed by a learned potential and then loosely by DFT, which in a few left the potential's cell as it was.", "The states at the Fermi level are averaged over about 0.1 eV.", "A label such as Ba1 counts that element's sites, in the structure's order.", "The formation energy is relative to bcc Ba, diamond Ge and diamond Si.", "Our list of phases has no other structure of this formula, so none was compared."], "structure": {"cell": {"a": 8.529, "c": 16.587}, "sites": [["Ba", "4c", 0, 0, 0], ["Ba", "16l", 0.1837, 0.6837, 0.1409], ["Ge", "4a", 0, 0, 0.25], ["Si", "8h", 0.3987, 0.8987, 0]], "relaxed_in": "r²SCAN", "before_relaxation": {"source": "a calculated one from the Alexandria database", "space_group": "I4/mcm", "cell": {"a": 8.521, "c": 16.814}, "sites": [["Ba", "4c", 0, 0, 0], ["Ba", "16l", 0.1819, 0.6819, 0.1419], ["Ge", "4a", 0, 0, 0.25], ["Si", "8h", 0.3987, 0.8987, 0]]}}, "values": {"formation_energy_eV_per_atom": -0.524, "energy_above_hull_meV_per_atom": 19, "cohesive_energy_eV_per_atom": 3.45, "band_gap_eV": 0.0, "states_at_fermi_level_per_eV_per_atom": 0.35, "unenhanced_sommerfeld_coefficient_mJ_per_K2_per_mol_of_atoms": 0.83, "density_g_per_cm3": 4.49, "volume_Å3_per_atom": 37.71, "magnetic_order": "none", "dimensions_of_bonding": 3, "is_polar": false, "nearest_neighbours_Å": {"Si–Si": 2.44, "Ba–Si": 3.44, "Ba–Ge": 3.61}, "neighbours": {"Ba1": "4 Si at 3.51 Å, 8 Ba at 3.90 Å and 2 Ge at 4.15 Å", "Ba2": "3 Si (2 at 3.44 and 1 at 3.49 Å), 2 Ge at 3.61 Å and 8 Ba at 3.90 to 4.43 Å", "Ge": "10 Ba (8 at 3.61 and 2 at 4.15 Å)", "Si": "1 Si at 2.44 Å and 8 Ba (4 at 3.44, 2 at 3.49 and 2 at 3.51 Å)"}, "lowest_mixture_of_other_formulas": [{"formula": "Ba3Si2", "space_group": "P4_32_12", "share_of_atoms": 0.625, "formation_energy_eV_per_atom": -0.484, "structure_is_by_analogy": true}, {"formula": "Ba2Ge", "space_group": "Pnma", "share_of_atoms": 0.375, "formation_energy_eV_per_atom": -0.64, "structure_is_from": "the Materials Project"}], "energy_above_that_mixture_meV_per_atom": 19}, "notes_on_the_results": {"notes": ["The relaxed crystal is itself among the listed phases, one from Alexandria.", "No moments survive from a start with parallel spins."]}, "run_times": {"relaxation_and_ground_state": ["The learned potential PET-MAD, first guess at the structure, which DFT may not use (16 atoms): 12 s on 4 vCPUs (AMD EPYC).", "r²SCAN single point, 2 runs (16 atoms): 14 s (75 k-points, light settings) and 18 s (16 k-points, spin-polarised) on 4 vCPUs (AMD EPYC).", "r²SCAN single point (16 atoms, 75 k-points, spin-polarised, light settings): 10 s on 16 vCPUs (AMD EPYC).", "r²SCAN relaxation, 2 runs (16 atoms): 11 s (147 k-points, 3 steps) and 14 s (75 k-points, 6 steps) on 16 vCPUs (AMD EPYC).", "r²SCAN single point with band energies (16 atoms, 75 k-points, bands at 61 k-points): 15 s on 16 vCPUs (AMD EPYC).", "Together these used 16 vCPU-minutes."]}}